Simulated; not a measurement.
{"formula": "ZrB2", "space_group": "P6/mmm", "property": "relaxed structure and ground state", "method": {"name": "BLYP", "program": "dft", "in_general": "The crystal is relaxed with density functional theory in a plane-wave PAW code, using BLYP, a GGA functional, with spin. DFT starts from a learned potential's guess (PET-MAD or PET-OMat) where that lies near the starting structure, and from the starting structure too where the guess goes far. A few collinear magnetic orders are tried wherever a moment survives, and the relaxation keeps the starting symmetry unless such an order lowers it. All this is at 0 K, for perfectly ordered crystals, without zero-point energy, spin–orbit coupling, a Hubbard U or long-range dispersion forces."}, "structure": {"cell": {"a": 3.186, "c": 3.611}, "sites": [["Zr", "1a", 0, 0, 0], ["B", "2d", "1/3", "2/3", 0.5]], "relaxed_in": "BLYP", "starting_structure": "a measured one from the Crystallography Open Database", "before_relaxation": {"space_group": "P6/mmm", "cell": {"a": 3.165, "c": 3.52}, "sites": [["Zr", "1a", 0, 0, 0], ["B", "2d", "1/3", "2/3", 0.5]]}}, "values": {"volume_Å3_per_atom": 10.58, "density_g_per_cm3": 5.9, "formation_energy_eV_per_atom": -0.896, "band_gap_eV": 0.0, "magnetic_order": "none"}, "measured": ["Measured at an unlisted temperature: a = 3.165 Å and c = 3.520 Å (Inorganic Materials (USSR) 8, 669, 1972; COD 1510856). The relaxed volume is 4.0% larger."], "notes_on_the_results": {"notes": ["Relaxed ZrB₂: space group P6/mmm, 3 atoms in the primitive cell, 10.58 Å³ per atom, 5.90 g/cm³", "Neighbours: Zr has 12 B at 2.58 Å and 8 Zr (6 at 3.19 and 2 at 3.61 Å). B has 3 B at 1.84 Å and 6 Zr at 2.58 Å.", "Formation energy: −0.896 eV per atom, from hcp Zr (space group P6_3/mmc) and α-rhombohedral B (space group R-3m).", "Magnetism: no moments. No lower state came from starting with parallel spins.", "Band gap (BLYP): none, so it is a metal. Its electrons could fill whole bands, but these overlap the next by at least 1.01 eV. The density of states at the Fermi level, averaged over about 0.1 eV, is 0.10 per eV per atom."]}, "run_times": {"this_calculation": ["BLYP single point, 4 runs (3 atoms): from 1 s (7×7×7 k-mesh, spin-polarised) to 3 s (1,210 k-points, spin-polarised, light settings) on 4 vCPUs (AMD EPYC), summing to 6 s.", "BLYP relaxation, 2 runs (3 atoms): 4 s (1,584 k-points, 6 steps) and 14 s (7,938 k-points, 5 steps) on 4 vCPUs (AMD EPYC).", "BLYP single point with band energies (3 atoms, 1,584 k-points, bands at 492 k-points): 2 s on 4 vCPUs (AMD EPYC).", "Together these used 1.7 vCPU-minutes."]}}